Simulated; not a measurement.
{"formula": "YCu2Ge", "space_group": "Cmcm", "property": "relaxed structure and formation energy", "method": {"name": "r²SCAN", "program": "dft", "known_error": "On alloys and other crystals with few anions or none in our tests, it missed measured formation enthalpies by 0.05 eV per atom and volumes by 1.5% on average. Its competing phases and elements may have used any of our builds. Put on one zero, their energies agreed within 0.13 meV per atom in nine of ten, but about one magnetic run in fifty ended in another state."}, "notes": ["A learned potential took the relaxation's first steps, and DFT finished it. No distortion of lower symmetry was looked for, except any that an order of spins or orbitals brings, so the crystal may be unstable against one.", "The hull is built from a list of measured and predicted phases of these elements, in the same method. Most of those were relaxed by a learned potential and then loosely by DFT, which in a few left the potential's cell as it was.", "In our tests the cohesive energies of 22 transition metals missed by 0.4 eV per atom on average, and a compound carries its elements' errors in proportion.", "The states at the Fermi level are averaged over about 0.1 eV.", "The formation energy is relative to hcp Y (ferromagnetic in r²SCAN, unlike the real metal; the moments lower that metal by about 40 meV per Y atom), fcc Cu and diamond Ge.", "Our list of phases has no other structure of this formula, so none was compared."], "structure": {"cell": {"a": 4.114, "b": 10.073, "c": 6.471}, "sites": [["Y", "4c", 0, 0.0819, 0.25], ["Cu", "8f", 0, 0.3761, 0.0606], ["Ge", "4c", 0, 0.792, 0.25]], "relaxed_in": "r²SCAN", "before_relaxation": {"source": "a calculated one from the Alexandria database", "space_group": "Cmcm", "cell": {"a": 4.15, "b": 10.101, "c": 6.553}, "sites": [["Y", "4c", 0, 0.0814, 0.25], ["Cu", "8f", 0, 0.3759, 0.0601], ["Ge", "4c", 0, 0.7916, 0.25]]}}, "values": {"formation_energy_eV_per_atom": -0.461, "energy_above_hull_meV_per_atom": 114, "cohesive_energy_eV_per_atom": 4.41, "band_gap_eV": 0.0, "states_at_fermi_level_per_eV_per_atom": 0.46, "unenhanced_sommerfeld_coefficient_mJ_per_K2_per_mol_of_atoms": 1.08, "density_g_per_cm3": 7.15, "volume_Å3_per_atom": 16.76, "magnetic_order": "none", "dimensions_of_bonding": 3, "is_polar": false, "nearest_neighbours_Å": {"Cu–Cu": 2.45, "Cu–Ge": 2.54, "Y–Cu": 2.91}, "neighbours": {"Y": "10 Cu (4 at 2.91, 4 at 3.17 and 2 at 3.21 Å), 3 Ge (1 at 2.92 and 2 at 2.95 Å) and 2 Y at 3.63 Å [2 more Ge at 3.48 Å]", "Cu": "2 Cu at 2.45 and 2.62 Å, 3 Ge (2 at 2.54 and 1 at 2.63 Å) and 5 Y (2 at 2.91, 2 at 3.17 and 1 at 3.21 Å)", "Ge": "6 Cu (4 at 2.54 and 2 at 2.63 Å) and 3 Y (1 at 2.92 and 2 at 2.95 Å) [2 more Y at 3.48 Å]"}, "shortest_distances_of_other_pairs_Å": {"Ge–Ge": 3.93}, "lowest_mixture_of_other_formulas": [{"formula": "YCuGe", "space_group": "P6_3/mmc", "share_of_atoms": 0.75, "formation_energy_eV_per_atom": -0.766, "structure_is_by_analogy": true}, {"formula": "Cu", "share_of_atoms": 0.25}], "energy_above_that_mixture_meV_per_atom": 114}, "notes_on_the_results": {"notes": ["No lower state came from starting with parallel or opposed spins."]}, "run_times": {"relaxation_and_ground_state": ["The learned potential PET-MAD, first guess at the structure, which DFT may not use (8 atoms): 13 s on 4 vCPUs (AMD EPYC).", "r²SCAN single point, 8 runs (8 atoms): from 13 s (288 k-points, light settings) to 33 s (750 k-points) on 4 vCPUs (Intel Xeon), summing to 2.8 min.", "r²SCAN single point, 4 runs (16 atoms, spin-polarised, light settings): from 10 s to 16 s (both of those: 144 k-points) on 16 vCPUs, summing to 52 s.", "r²SCAN relaxation, 2 runs (8 atoms): 9 s (300 k-points, 6 steps) and 24 s (750 k-points, 5 steps) on 16 vCPUs (Intel Xeon).", "r²SCAN single point with band energies (8 atoms, 320 k-points, bands at 286 k-points): 7 s on 16 vCPUs (AMD EPYC).", "Together these used 37 vCPU-minutes."]}}